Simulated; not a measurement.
{"formula": "CsPuAu2Sb2", "space_group": "P-3m1", "property": "Bader charges", "method": {"name": "r²SCAN+rVV10, with Bader's analysis of the density", "program": "our DFT code", "known_error": "In our tests on over 100 crystals, our DFT code's and VASP's mean charges of an element differed by 0.01 e in the median, and by about 0.3 e at most, in perchlorates, where our DFT code's match a calculation with all the electrons."}, "notes": ["A Bader charge is not an oxidation state: in a salt it's usually smaller, and in an alloy it also counts how the atoms share the space.", "Our own script averages the atoms' charges, and gives any maximum of the density on a bond between two like atoms of a non-metal or metalloid to those atoms.", "Electrons between the atoms, as in an electride, count as an atom's unless the density has a maximum there.", "The values leave out spin–orbit coupling.", "The remaining notes are on the crystal's structure and ground state.", "A partly filled 5f shell has several states in r²SCAN, and a calculation can end in one that is up to 0.1 eV per atom above the lowest, with another gap and another ranking of the magnetic orders. In our tests, r²SCAN's volumes for metals with moments on plutonium ran from 6% too small to 10% too large.", "The ground state's moments on plutonium are the spins alone, without the orbital moments that spin–orbit coupling brings. The real moments on plutonium, and their order, may be quite different, and in many such metals they vanish.", "DFT can miss strong correlation in the 5f bands of plutonium, so the real states at the Fermi level may be quite different.", "r²SCAN+rVV10 can give a metal moments that are too large, or that the real one lacks, and can choose the wrong order."], "caution": "The crystal's structure or ground state is in some doubt; see the notes after the results.", "values": {"mean_charges_e": {"Cs": 0.73, "Pu": 1.57, "Au": -0.83, "Sb": -0.32}, "mean_basin_volumes_Å3": {"Cs": 39.7, "Pu": 21.7, "Au": 28.3, "Sb": 32.7}}, "structure": {"cell": {"a": 4.651, "c": 9.79}, "sites": [["Cs", "1a", 0, 0, 0], ["Pu", "1b", 0, 0, 0.5], ["Au", "2d", "1/3", "2/3", 0.3237], ["Sb", "2d", "1/3", "2/3", 0.714]], "relaxed_in": "r²SCAN+rVV10", "starting_structure": "a calculated one from the Alexandria database"}, "ground_state": {"method": "r²SCAN+rVV10", "program": "our DFT code", "energy_above_hull_meV_per_atom": 0, "magnetic_order": "antiferromagnetic"}, "notes_on_the_results": {"notes": ["The remaining notes are on the crystal's structure and ground state.", "The ground state's bands, in r²SCAN+rVV10, touch or overlap only slightly, and that functional can close a real gap."]}, "run_times": {"this_property": ["Our DFT code, r²SCAN+rVV10 single point with Bader charges (12 atoms, 240 k-points, spin-polarised): 3.9 min on 16 vCPUs (Intel Xeon)."]}}